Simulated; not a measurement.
{"formula": "CaWO4", "space_group": "I4_1/a", "property": "relaxed structure and ground state", "method": {"name": "RPBE", "program": "dft", "in_general": "The crystal is relaxed with density functional theory in a plane-wave PAW code, using RPBE, a GGA functional, with spin. DFT starts from a learned potential's guess (PET-MAD or PET-OMat) where that lies near the starting structure, and from the starting structure too where the guess goes far. A few collinear magnetic orders are tried wherever a moment survives, and the relaxation keeps the starting symmetry unless such an order lowers it. All this is at 0 K, for perfectly ordered crystals, without zero-point energy, spin–orbit coupling, a Hubbard U or long-range dispersion forces."}, "structure": {"origin_choice": 2, "cell": {"a": 5.387, "c": 11.783}, "sites": [["Ca", "4a", 0, 0.25, 0.125], ["W", "4b", 0, 0.25, 0.625], ["O", "16f", 0.1425, 0.0077, 0.7085]], "relaxed_in": "RPBE", "starting_structure": "a measured one from the Crystallography Open Database", "before_relaxation": {"space_group": "I4_1/a", "origin_choice": 2, "cell": {"a": 5.243, "c": 11.374}, "sites": [["Ca", "4a", 0, 0.25, 0.125], ["W", "4b", 0, 0.25, 0.625], ["O", "16f", 0.1488, 0.0038, 0.7159]]}}, "values": {"volume_Å3_per_atom": 14.24, "density_g_per_cm3": 5.59, "formation_energy_eV_per_atom": -2.523, "band_gap_eV": 4.18, "least_direct_gap_eV": 4.18, "magnetic_order": "none"}, "measured": ["Measured at an unlisted temperature: a = 5.243 Å and c = 11.374 Å (Hazen et al., Journal of Physics and Chemistry of Solids, 1985; COD 9009627). The relaxed volume is 9.4% larger. In the measured cell, the relaxed fractional coordinates put every atom within 0.10 Å of its measured place."], "notes_on_the_results": {"notes": ["Relaxed CaWO₄: space group I4_1/a, 12 atoms in the primitive cell, 14.24 Å³ per atom, 5.59 g/cm³", "Neighbours: Ca has 8 O (4 at 2.52 and 4 at 2.57 Å) [CaO₈ triangular dodecahedron]. W has 4 O at 1.81 Å [WO₄ tetrahedron, angles 107 to 114°]. O has 1 W at 1.81 Å and 2 Ca at 2.52 and 2.57 Å. The shortest Ca–W distance is 3.81 Å, Ca–Ca 3.99 Å and W–W 3.99 Å.", "Formation energy: −2.523 eV per atom, from fcc Ca (space group Fm-3m), bcc W (space group Im-3m) and O₂ molecules.", "Magnetism: no moments survive from a start with parallel spins.", "Band gap (RPBE): 4.18 eV, direct, at Γ."]}, "run_times": {"this_calculation": ["RPBE single point, 2 runs (12 atoms): 11 s (245 k-points) and 20 s (75 k-points, spin-polarised) on 4 vCPUs (Intel Xeon).", "RPBE relaxation (12 atoms, 75 k-points, 8 steps): 43 s on 4 vCPUs (Intel Xeon).", "RPBE single point with band energies, 2 runs (12 atoms, 75 k-points): 6 s (bands at 3 k-points) and 8 s (bands at 80 k-points) on 4 vCPUs (Intel Xeon).", "Together these used 5.9 vCPU-minutes."]}}